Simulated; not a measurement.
{"material": "amorphous Hf₅₅Al₄₅ oxide", "family": "amorphous high-κ oxides", "design": {"base": "Al", "second": "Hf", "second_percent": 55, "third": null, "third_percent": 0, "fourth": null, "fourth_percent": 0, "nitrogen": 0}, "nominal_atomic_percent": {"Al": 16.22, "Hf": 19.82, "O": 63.96}, "method": "One cell of this glass, which learned potentials quenched from the melt and DFT then relaxed. One cell's values scatter about the glass's. Springs kept the hot anions from pairing. So fast a quench leaves more disorder than a real glass has, and the composition may really crystallise or unmix. VASP then calculated the cells in r²SCAN+rVV10 at one k-point, without spin. A cell counts as relaxed if no force is over 0.15 eV/Å. A learned potential proposes how the ions follow a strain or a field, and directions in which it slides are pinned. That can leave one cell's modulus a fifth too high. The moduli are Voigt's averages, an upper bound. Neighbours are counted within 1.32 times the cation's usual distance to its three nearest anions, and their means are over the cations. The mean bond length averages each kind of bond's median. The formation energy is from the elements' crystals and molecules, whose runs had their own cutoff and k-meshes, with no correction. The electrons' responses are plain r²SCAN's. The spectrum is of independent electrons on a finer mesh, with the empty bands raised by HSE06's shift. Tauc's line is fitted where α is 30,000 to 200,000 per cm, and no gap is given where it ends well below the cells' lowest transitions. The index is at 633 nm, from ε∞ in a finite field, with that spectrum's dispersion.", "check_against_measurements": {"summary": "Against measurements on dense films and bulk glasses of oxides and oxynitrides, this method's mean error, and its root-mean-square error in a change, were: density 1% low and 5% (45 cases); Young's modulus 18% low and 21% (29 cases); index 1% high and 3% (34 cases); dielectric constant κ 3% low and 37% (76 cases); Tauc gap 13% low and 23% (31 cases, and 1 with no value). Over amorphous materials of all sorts, they were 1% high and 2% for 50 bond lengths, and 1% high and 13% for 53 coordination numbers. No formation energy or thermal conductivity was compared.", "properties": {"density": {"bar": "met", "least_change_taken_as_resolved": "12%"}, "Young's modulus": {"bar": "missed, with an error in a change of 21% (23% among films), against a bar of 11% and 64% for predicting no change", "least_change_taken_as_resolved": "26%"}, "refractive index": {"bar": "missed, with an error in a change of 4.1% among films, against a bar of 3.5% and 19% for predicting no change", "least_change_taken_as_resolved": "7%"}, "dielectric constant κ": {"bar": "missed, with an error in a change of 37% (45% among films), against a bar of 15% and 90% for predicting no change", "least_change_taken_as_resolved": "57%"}, "Tauc gap": {"bar": "missed, with an error in a change of 23%, against a bar of 9% and 39% for predicting no change", "least_change_taken_as_resolved": "26%"}, "mean bond length": {"bar": "missed, with an error in a change of 2.7% among films, against a bar of 2% and 22% for predicting no change", "least_change_taken_as_resolved": "4%"}, "mean coordination number": {"bar": "missed, with an error in a change of 13% (15% among films), against a bar of 10% and 69% for predicting no change", "least_change_taken_as_resolved": "17%"}}}, "atoms_in_the_cell": {"Al": 16, "Hf": 19, "O": 62}, "density_g_per_cm3": 6.912, "youngs_modulus_gpa": 135.627, "mean_coordination": 5.371, "mean_bond_length_angstrom": 1.982, "formation_energy_ev_per_atom": -3.503, "static_dielectric_constant": 13.637, "refractive_index": 1.916, "tauc_gap_ev": 5.717, "bulk_modulus_gpa": 121.117, "shear_modulus_gpa": 51.633, "electronic_dielectric_constant": 3.583, "hse06_gap_between_levels_at_gamma_ev": 5.364, "failures": [], "structure_from_the_learned_potential": {"cubic_cell_side_angstrom": 10.534, "positions_angstrom": {"Al": [[8.357, 1.068, 5.488], [10.511, 6.206, 8.043], [1.119, 2.698, 1.654], [4.432, 1.46, 9.863], [6.038, 3.037, 4.29], [5.591, 8.469, 1.057], [2.58, 7.577, 1.727], [9.371, 1.059, 2.402], [3.308, 9.036, 9.673], [0.48, 4.36, 5.635], [1.499, 10.135, 1.707], [4.598, 7.598, 3.833], [6.606, 6.531, 5.726], [8.518, 8.794, 5.156], [2.674, 6.548, 7.776], [3.802, 1.564, 2.538]], "Hf": [[2.913, 10.372, 7.065], [8.375, 3.569, 6.936], [0.941, 1.277, 9.221], [9.415, 4.224, 3.297], [0.785, 5.421, 0.252], [5.745, 5.056, 8.206], [6.019, 8.341, 7.988], [9.571, 9.613, 7.929], [9.568, 8.108, 2.51], [6.094, 1.145, 7.178], [7.695, 0.007, 10.401], [6.369, 10.344, 3.603], [3.451, 3.107, 7.127], [8.761, 3.47, 10.292], [3.795, 4.088, 0.59], [8.334, 6.86, 10.316], [1.408, 7.722, 4.869], [6.656, 5.523, 2.339], [3.117, 4.574, 3.95]], "O": [[9.609, 0.265, 9.539], [10.275, 10.069, 2.216], [10.044, 4.859, 7.015], [4.616, 3.873, 4.96], [6.931, 6.71, 8.918], [1.949, 1.723, 7.463], [7.161, 5.048, 6.404], [3.591, 2.859, 9.222], [4.418, 2.112, 0.963], [0.998, 10.056, 8.079], [8.613, 6.084, 3.042], [7.543, 3.853, 8.781], [5.301, 1.61, 3.493], [10.16, 4.043, 1.34], [6.264, 10.059, 1.473], [1.311, 8.162, 2.803], [8.448, 1.659, 0.911], [5.021, 9.161, 4.314], [9.595, 3.291, 5.188], [2.189, 9.337, 5.548], [7.53, 7.912, 6.279], [9.643, 7.691, 8.443], [2.498, 5.9, 1.291], [9.97, 7.906, 4.586], [4.958, 9.919, 7.43], [5.3, 6.804, 6.898], [2.145, 3.866, 5.665], [7.548, 9.57, 8.553], [6.898, 10.513, 5.614], [1.3, 6.648, 6.607], [10.196, 6.915, 1.015], [3.675, 5.116, 7.651], [4.286, 7.849, 2.091], [10.256, 2.821, 9.144], [7.89, 8.883, 3.501], [2.633, 2.995, 2.705], [9.406, 10.115, 5.937], [5.015, 8.601, 9.944], [4.172, 1.351, 6.314], [5.979, 6.528, 4.09], [3.145, 6.651, 4.255], [0.626, 5.132, 4.025], [3.109, 8.211, 8.147], [2.876, 0.144, 2.588], [4.721, 4.691, 2.388], [3.229, 0.23, 9.353], [6.091, 1.048, 9.37], [6.712, 7.167, 1.189], [7.744, 4.973, 0.705], [8.496, 8.79, 0.568], [5.49, 3.124, 7.539], [1.82, 3.667, 0.311], [8.228, 0.979, 3.696], [7.054, 2.469, 5.593], [9.629, 5.39, 9.539], [5.022, 5.105, 10.057], [1.499, 6.089, 9.037], [10.475, 2.295, 2.913], [1.216, 1.141, 0.728], [2.225, 8.841, 0.517], [7.329, 3.821, 3.316], [8.348, 1.521, 7.286]]}}, "structure_relaxed_by_dft": {"cubic_cell_side_angstrom": 10.497, "positions_angstrom": {"Al": [[8.444, 1.194, 5.43], [10.484, 6.163, 7.977], [1.101, 2.697, 1.629], [4.432, 1.463, 9.832], [5.985, 3.045, 4.307], [5.585, 8.441, 1.068], [2.575, 7.532, 1.756], [9.349, 1.025, 2.364], [3.308, 9.011, 9.653], [0.45, 4.126, 5.606], [1.474, 10.093, 1.674], [4.575, 7.593, 3.864], [6.618, 6.517, 5.698], [8.397, 8.93, 5.162], [2.67, 6.546, 7.747], [3.761, 1.562, 2.541]], "Hf": [[2.93, 10.353, 7.039], [8.326, 3.552, 6.989], [0.928, 1.301, 9.168], [9.346, 4.15, 3.272], [0.774, 5.417, 0.244], [5.719, 5.046, 8.191], [6.018, 8.305, 7.943], [9.568, 9.575, 7.878], [9.502, 8.032, 2.561], [6.139, 1.105, 7.144], [7.67, 0.01, 10.326], [6.348, 10.351, 3.567], [3.487, 3.102, 7.071], [8.72, 3.448, 10.272], [3.766, 4.07, 0.571], [8.32, 6.836, 10.267], [1.362, 7.735, 4.88], [6.608, 5.504, 2.329], [3.084, 4.578, 3.929]], "O": [[9.59, 0.269, 9.481], [10.236, 9.999, 2.194], [10.017, 4.803, 6.932], [4.58, 3.892, 4.978], [6.899, 6.681, 8.883], [1.96, 1.747, 7.431], [7.161, 5.039, 6.385], [3.635, 2.88, 9.186], [4.388, 2.099, 0.972], [1.025, 10.033, 8.055], [8.588, 6.036, 3.068], [7.479, 3.869, 8.799], [5.252, 1.632, 3.497], [10.125, 4.014, 1.333], [6.237, 10.045, 1.469], [1.271, 8.059, 2.814], [8.431, 1.645, 0.898], [5.015, 9.163, 4.316], [9.538, 3.027, 5.227], [2.191, 9.331, 5.522], [7.513, 7.908, 6.275], [9.609, 7.648, 8.413], [2.477, 5.844, 1.33], [9.885, 7.95, 4.622], [4.961, 9.879, 7.382], [5.282, 6.786, 6.841], [2.147, 3.821, 5.639], [7.527, 9.575, 8.463], [7.018, 10.434, 5.56], [1.28, 6.673, 6.611], [10.118, 6.871, 1.02], [3.665, 5.109, 7.624], [4.28, 7.814, 2.108], [10.156, 2.817, 9.033], [7.837, 8.867, 3.468], [2.6, 2.997, 2.675], [9.458, 10.171, 5.916], [5.017, 8.586, 9.917], [4.194, 1.345, 6.28], [5.962, 6.52, 4.075], [3.11, 6.643, 4.261], [0.566, 4.98, 4.037], [3.118, 8.203, 8.12], [2.839, 0.135, 2.576], [4.694, 4.653, 2.399], [3.229, 0.241, 9.324], [6.081, 1.059, 9.338], [6.724, 7.153, 1.198], [7.736, 4.947, 0.731], [8.448, 8.771, 0.498], [5.523, 3.112, 7.508], [1.786, 3.635, 0.251], [8.193, 1.005, 3.641], [7.013, 2.447, 5.579], [9.605, 5.345, 9.479], [5.003, 5.14, 10.058], [1.505, 6.076, 9.007], [10.441, 2.263, 2.894], [1.186, 1.137, 0.709], [2.216, 8.789, 0.53], [7.275, 3.805, 3.326], [8.283, 1.512, 7.298]]}}, "run_times": ["melt and quench on the learned potential PET-MAD-S 1.6, 4 runs (97 to 100 atoms): 4,028 to 4,944 s each on 4 vCPUs (AMD EPYC, Intel Xeon).", "r²SCAN+rVV10 relaxation in VASP, 6 runs (97 to 100 atoms): 232 to 399 s each on 16 vCPUs (AMD EPYC, Intel Xeon).", "r²SCAN response to a field in VASP, 4 runs (97 to 100 atoms): 766 to 1,595 s each on 16 vCPUs (AMD EPYC, Intel Xeon).", "r²SCAN+rVV10 force constants in VASP, 4 runs (97 to 100 atoms): 550 to 874 s each on 16 vCPUs (AMD EPYC, Intel Xeon).", "r²SCAN+rVV10 elastic constants in VASP, 6 runs (97 to 100 atoms): 650 to 1,843 s each on 16 vCPUs (AMD EPYC, Intel Xeon).", "HSE06 levels in VASP, 4 runs (97 to 100 atoms): 132 to 432 s each on 16 vCPUs (AMD EPYC, Intel Xeon).", "r²SCAN optical spectrum in VASP, 4 runs (97 to 100 atoms): 400 to 809 s each on 16 vCPUs (AMD EPYC, Intel Xeon).", "melt and quench on the learned potential PET-MAD-S 1.6 (with VASP's single points, to correct its pressure), 2 runs (97 to 100 atoms): 3,298 to 6,639 s each on 4 vCPUs (AMD EPYC, Intel Xeon)."]}